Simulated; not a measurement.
{"series": "A free film of a compound in the phase monoclinic (P2₁/c) with (-111) faces, 3 layers of cations thick, at its crystal's own lattice, with 4 × (H2O taken up) on each face of the cell", "what_changes": "the compound", "about": "These values are gathered from the members' own records, and the series may have further members that aren't given here. A pair of members is compared in the methods that have both. The methods disagree on it if two put it in opposite orders, each by more than any stated margin, and it's otherwise too close to tell if one is within that margin. Signs are counted likewise. A percentage is null where the mean size is within the margin. Agreement between methods doesn't show that they're right.", "quantities": [{"quantity": "the mean surface energy of its two faces, against free H2O at 0 K, in J/m²", "methods_and_checks": ["Single points, in VASP unless another code is named, on r²SCAN+rVV10 structures that the learned potential PET-MAD searched, at 0 K with static nuclei. One-shot HSE06 is HSE06's energy and levels on r²SCAN+rVV10's orbitals, without self-consistency. r²SCAN+rVV10's adsorption energies of water, with no vibrations, against 10 heats measured on oxides' powders: 39% off on average (our mark is 25%), and 10 are too large in size; the changes between them are 59% off (mark 50%), and 26 of 33 go the right way. This missed our marks. r²SCAN+rVV10's adsorption energies of water and ammonia, with no vibrations, against 6 from thermal desorption off single faces of TiO2 and MgO: 24% off on average (our mark is 25%), and 5 are too large in size; the changes between them are 40% off (mark 50%), and 6 of 6 go the right way. This met our marks. r²SCAN+rVV10's surface energies with water, against 7 measured on powders: 62% off on average (our mark is 25%), and 0 are too large in size; the changes between them are 92% off (mark 50%), and 13 of 17 go the right way. This missed our marks. A search with twice the effort, from another seed, found a lower form, by over 0.02 J/m², in 3 of 34 films with an ending or moved ions that keep their phase. The largest gain was 0.09 J/m², or 8% of their mean surface energy. The records give the forms so found, but a film with no such start may have missed as much."], "members": [{"member": "HfO2", "note": "Some of its molecules are on no cation, and its levels depend on how those are turned, so they aren't compared.", "r²SCAN+rVV10": -0.398, "r²SCAN": -0.425, "PBEsol": -0.521, "LDA": -0.846, "one-shot HSE06": -0.302, "HSE06": -0.309}, {"member": "ZrO2", "note": "Some of its molecules are on no cation, and its levels depend on how those are turned, so they aren't compared.", "r²SCAN+rVV10": -0.396, "r²SCAN": -0.417, "PBEsol": -0.498, "LDA": -0.807, "one-shot HSE06": -0.293, "HSE06": -0.302}, {"member": "Hf0.5Zr0.5O2", "note": "Some of its molecules are on no cation, and its levels depend on how those are turned, so they aren't compared.", "r²SCAN+rVV10": -0.398, "r²SCAN": -0.422, "PBEsol": -0.512, "LDA": -0.832, "one-shot HSE06": -0.298, "HSE06": -0.306}], "agreement": {"margin": 0.02, "all methods": {"on_each_member's_sign": {"agree": 3, "disagree": 0}, "on_each_pair's_order": {"agree": 0, "disagree": 0, "too_close_to_tell": 3}}, "r²SCAN against r²SCAN+rVV10": {"on_each_member's_sign": {"agree": 3, "disagree": 0}, "on_each_pair's_order": {"agree": 0, "disagree": 0, "too_close_to_tell": 3}, "mean_difference": -0.024, "mean_absolute_difference_as_percent_of_the_mean_size": 6.0, "mean_absolute_difference_in_changes_between_members_as_percent_of_their_mean_size": null}, "PBEsol against r²SCAN+rVV10": {"on_each_member's_sign": {"agree": 3, "disagree": 0}, "on_each_pair's_order": {"agree": 0, "disagree": 0, "too_close_to_tell": 3}, "mean_difference": -0.113, "mean_absolute_difference_as_percent_of_the_mean_size": 28.4, "mean_absolute_difference_in_changes_between_members_as_percent_of_their_mean_size": null}, "LDA against r²SCAN+rVV10": {"on_each_member's_sign": {"agree": 3, "disagree": 0}, "on_each_pair's_order": {"agree": 0, "disagree": 0, "too_close_to_tell": 3}, "mean_difference": -0.431, "mean_absolute_difference_as_percent_of_the_mean_size": 108.5, "mean_absolute_difference_in_changes_between_members_as_percent_of_their_mean_size": null}, "one-shot HSE06 against r²SCAN+rVV10": {"on_each_member's_sign": {"agree": 3, "disagree": 0}, "on_each_pair's_order": {"agree": 0, "disagree": 0, "too_close_to_tell": 3}, "mean_difference": 0.0997, "mean_absolute_difference_as_percent_of_the_mean_size": 25.1, "mean_absolute_difference_in_changes_between_members_as_percent_of_their_mean_size": null}, "HSE06 against r²SCAN+rVV10": {"on_each_member's_sign": {"agree": 3, "disagree": 0}, "on_each_pair's_order": {"agree": 0, "disagree": 0, "too_close_to_tell": 3}, "mean_difference": 0.0917, "mean_absolute_difference_as_percent_of_the_mean_size": 23.1, "mean_absolute_difference_in_changes_between_members_as_percent_of_their_mean_size": null}}}, {"quantity": "the film's energy over the compound's usual crystal, against free H2O at 0 K, in meV per cation", "methods_and_checks": ["Single points, in VASP unless another code is named, on r²SCAN+rVV10 structures that the learned potential PET-MAD searched, at 0 K with static nuclei. One-shot HSE06 is HSE06's energy and levels on r²SCAN+rVV10's orbitals, without self-consistency. r²SCAN+rVV10's adsorption energies of water, with no vibrations, against 10 heats measured on oxides' powders: 39% off on average (our mark is 25%), and 10 are too large in size; the changes between them are 59% off (mark 50%), and 26 of 33 go the right way. This missed our marks. r²SCAN+rVV10's adsorption energies of water and ammonia, with no vibrations, against 6 from thermal desorption off single faces of TiO2 and MgO: 24% off on average (our mark is 25%), and 5 are too large in size; the changes between them are 40% off (mark 50%), and 6 of 6 go the right way. This met our marks. r²SCAN+rVV10's surface energies with water, against 7 measured on powders: 62% off on average (our mark is 25%), and 0 are too large in size; the changes between them are 92% off (mark 50%), and 13 of 17 go the right way. This missed our marks. A search with twice the effort, from another seed, found a lower form, by over 0.02 J/m², in 3 of 34 films with an ending or moved ions that keep their phase. The largest gain was 0.09 J/m², or 8% of their mean surface energy. The records give the forms so found, but a film with no such start may have missed as much."], "members": [{"member": "HfO2", "note": "Some of its molecules are on no cation, and its levels depend on how those are turned, so they aren't compared.", "r²SCAN+rVV10": -180.4, "r²SCAN": -192.5, "PBEsol": -236.2, "LDA": -383.5, "one-shot HSE06": -136.6, "HSE06": -140.2}, {"member": "ZrO2", "note": "Some of its molecules are on no cation, and its levels depend on how those are turned, so they aren't compared.", "r²SCAN+rVV10": -182.9, "r²SCAN": -192.4, "PBEsol": -229.8, "LDA": -372.6, "one-shot HSE06": -135.4, "HSE06": -139.2}, {"member": "Hf0.5Zr0.5O2", "note": "Some of its molecules are on no cation, and its levels depend on how those are turned, so they aren't compared.", "r²SCAN+rVV10": -182.3, "r²SCAN": -193.1, "PBEsol": -234.3, "LDA": -380.3, "one-shot HSE06": -136.4, "HSE06": -140.1}], "agreement": {"margin": 3.0, "all methods": {"on_each_member's_sign": {"agree": 3, "disagree": 0}, "on_each_pair's_order": {"agree": 0, "disagree": 0, "too_close_to_tell": 3}}, "r²SCAN against r²SCAN+rVV10": {"on_each_member's_sign": {"agree": 3, "disagree": 0}, "on_each_pair's_order": {"agree": 0, "disagree": 0, "too_close_to_tell": 3}, "mean_difference": -10.8, "mean_absolute_difference_as_percent_of_the_mean_size": 5.9, "mean_absolute_difference_in_changes_between_members_as_percent_of_their_mean_size": null}, "PBEsol against r²SCAN+rVV10": {"on_each_member's_sign": {"agree": 3, "disagree": 0}, "on_each_pair's_order": {"agree": 0, "disagree": 0, "too_close_to_tell": 3}, "mean_difference": -51.6, "mean_absolute_difference_as_percent_of_the_mean_size": 28.4, "mean_absolute_difference_in_changes_between_members_as_percent_of_their_mean_size": null}, "LDA against r²SCAN+rVV10": {"on_each_member's_sign": {"agree": 3, "disagree": 0}, "on_each_pair's_order": {"agree": 0, "disagree": 0, "too_close_to_tell": 3}, "mean_difference": -197.0, "mean_absolute_difference_as_percent_of_the_mean_size": 108.3, "mean_absolute_difference_in_changes_between_members_as_percent_of_their_mean_size": null}, "one-shot HSE06 against r²SCAN+rVV10": {"on_each_member's_sign": {"agree": 3, "disagree": 0}, "on_each_pair's_order": {"agree": 0, "disagree": 0, "too_close_to_tell": 3}, "mean_difference": 45.7, "mean_absolute_difference_as_percent_of_the_mean_size": 25.1, "mean_absolute_difference_in_changes_between_members_as_percent_of_their_mean_size": null}, "HSE06 against r²SCAN+rVV10": {"on_each_member's_sign": {"agree": 3, "disagree": 0}, "on_each_pair's_order": {"agree": 0, "disagree": 0, "too_close_to_tell": 3}, "mean_difference": 42.0, "mean_absolute_difference_as_percent_of_the_mean_size": 23.1, "mean_absolute_difference_in_changes_between_members_as_percent_of_their_mean_size": null}}}, {"quantity": "the energy of the change from the bare film, against free H2O at 0 K, in eV for each (H2O taken up)", "methods_and_checks": ["Single points, in VASP unless another code is named, on r²SCAN+rVV10 structures that the learned potential PET-MAD searched, at 0 K with static nuclei. One-shot HSE06 is HSE06's energy and levels on r²SCAN+rVV10's orbitals, without self-consistency. r²SCAN+rVV10's adsorption energies of water, with no vibrations, against 10 heats measured on oxides' powders: 39% off on average (our mark is 25%), and 10 are too large in size; the changes between them are 59% off (mark 50%), and 26 of 33 go the right way. This missed our marks. r²SCAN+rVV10's adsorption energies of water and ammonia, with no vibrations, against 6 from thermal desorption off single faces of TiO2 and MgO: 24% off on average (our mark is 25%), and 5 are too large in size; the changes between them are 40% off (mark 50%), and 6 of 6 go the right way. This met our marks. r²SCAN+rVV10's surface energies with water, against 7 measured on powders: 62% off on average (our mark is 25%), and 0 are too large in size; the changes between them are 92% off (mark 50%), and 13 of 17 go the right way. This missed our marks. A search with twice the effort, from another seed, found a lower form, by over 0.02 J/m², in 3 of 34 films with an ending or moved ions that keep their phase. The largest gain was 0.09 J/m², or 8% of their mean surface energy. The records give the forms so found, but a film with no such start may have missed as much."], "members": [{"member": "HfO2", "note": "Some of its molecules are on no cation, and its levels depend on how those are turned, so they aren't compared.", "r²SCAN+rVV10": -1.292, "r²SCAN": -1.148, "PBEsol": -1.157, "LDA": -1.526, "one-shot HSE06": -0.975, "HSE06": -0.978}, {"member": "ZrO2", "note": "Some of its molecules are on no cation, and its levels depend on how those are turned, so they aren't compared.", "r²SCAN+rVV10": -1.216, "r²SCAN": -1.08, "PBEsol": -1.095, "LDA": -1.456, "one-shot HSE06": -0.928, "HSE06": -0.933}, {"member": "Hf0.5Zr0.5O2", "note": "Some of its molecules are on no cation, and its levels depend on how those are turned, so they aren't compared.", "r²SCAN+rVV10": -1.252, "r²SCAN": -1.112, "PBEsol": -1.126, "LDA": -1.492, "one-shot HSE06": -0.95, "HSE06": -0.954}], "agreement": {"margin": 0.03, "all methods": {"on_each_member's_sign": {"agree": 3, "disagree": 0}, "on_each_pair's_order": {"agree": 1, "disagree": 0, "too_close_to_tell": 2}}, "r²SCAN against r²SCAN+rVV10": {"on_each_member's_sign": {"agree": 3, "disagree": 0}, "on_each_pair's_order": {"agree": 3, "disagree": 0}, "mean_difference": 0.14, "mean_absolute_difference_as_percent_of_the_mean_size": 11.2, "mean_absolute_difference_in_changes_between_members_as_percent_of_their_mean_size": 10.5}, "PBEsol against r²SCAN+rVV10": {"on_each_member's_sign": {"agree": 3, "disagree": 0}, "on_each_pair's_order": {"agree": 3, "disagree": 0}, "mean_difference": 0.127, "mean_absolute_difference_as_percent_of_the_mean_size": 10.2, "mean_absolute_difference_in_changes_between_members_as_percent_of_their_mean_size": 18.4}, "LDA against r²SCAN+rVV10": {"on_each_member's_sign": {"agree": 3, "disagree": 0}, "on_each_pair's_order": {"agree": 3, "disagree": 0}, "mean_difference": -0.238, "mean_absolute_difference_as_percent_of_the_mean_size": 19.0, "mean_absolute_difference_in_changes_between_members_as_percent_of_their_mean_size": 7.9}, "one-shot HSE06 against r²SCAN+rVV10": {"on_each_member's_sign": {"agree": 3, "disagree": 0}, "on_each_pair's_order": {"agree": 1, "disagree": 0, "too_close_to_tell": 2}, "mean_difference": 0.302, "mean_absolute_difference_as_percent_of_the_mean_size": 24.1, "mean_absolute_difference_in_changes_between_members_as_percent_of_their_mean_size": 38.2}, "HSE06 against r²SCAN+rVV10": {"on_each_member's_sign": {"agree": 3, "disagree": 0}, "on_each_pair's_order": {"agree": 1, "disagree": 0, "too_close_to_tell": 2}, "mean_difference": 0.298, "mean_absolute_difference_as_percent_of_the_mean_size": 23.8, "mean_absolute_difference_in_changes_between_members_as_percent_of_their_mean_size": 40.8}}}, {"quantity": "the mean surface stress, in N/m", "methods_and_checks": ["Single points, in VASP unless another code is named, on r²SCAN+rVV10 structures that the learned potential PET-MAD searched, at 0 K with static nuclei. One-shot HSE06 is HSE06's energy and levels on r²SCAN+rVV10's orbitals, without self-consistency. It hasn't been checked against measurements. A search with twice the effort, from another seed, found a lower form, by over 0.02 J/m², in 3 of 34 films with an ending or moved ions that keep their phase. The largest gain was 0.09 J/m², or 8% of their mean surface energy. The records give the forms so found, but a film with no such start may have missed as much."], "members": [{"member": "HfO2", "note": "Some of its molecules are on no cation, and its levels depend on how those are turned, so they aren't compared.", "r²SCAN+rVV10": 1.46}, {"member": "ZrO2", "note": "Some of its molecules are on no cation, and its levels depend on how those are turned, so they aren't compared.", "r²SCAN+rVV10": 1.43}, {"member": "Hf0.5Zr0.5O2", "note": "Some of its molecules are on no cation, and its levels depend on how those are turned, so they aren't compared.", "r²SCAN+rVV10": 1.45}]}]}